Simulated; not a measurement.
{"formula": "K2AgPu2S6", "space_group": "C2/m", "property": "refractive index and optical absorption", "method": {"name": "r²SCAN+rVV10 by independent particles, moved to HSE06's gap, without excitons, local fields, phonons or spin–orbit coupling", "program": "dft", "known_error": "In our test on PbTe, whose gap spin–orbit coupling nearly closes, this method falsely made it a solar cell of 28% efficiency."}, "notes": ["Spin–orbit coupling, which is left out, splits a partly filled f shell, and may change the gap and this spectrum markedly.", "The onsets share the error of HSE06's gap. We have no test on such magnets, and in our tests on four magnetic dioxides of actinides HSE06 missed the measured gap by 0.3 eV on average.", "Coordinates of k are in the reciprocal axes of the conventional cell.", "The remaining notes are on the crystal's structure and ground state.", "A partly filled 5f shell has several states in r²SCAN, and a calculation can end in one that is up to 0.1 eV per atom above the lowest, with another gap and another ranking of the magnetic orders.", "r²SCAN puts the filled 5f levels of plutonium too high and the empty ones too low, so the real gap may be much wider than r²SCAN's.", "With spin–orbit coupling a gap in r²SCAN+rVV10 is usually too narrow, so it needn't be nearer the real one than the gap without.", "r²SCAN+rVV10 can choose the wrong magnetic order, or give one to a crystal that really has none."], "caution": "Some of these results are doubtful; see the notes after them.", "structure": {"cell": {"a": 6.622, "b": 12.192, "c": 7.72, "beta": 105.96}, "sites": [["K", "4g", 0, 0.1563, 0], ["Ag", "2c", 0, 0, 0.5], ["Pu", "4h", 0, 0.336, 0.5], ["S", "4i", 0.2632, 0, 0.3128], ["S", "8j", 0.2362, 0.1791, 0.7017]], "relaxed_in": "r²SCAN+rVV10", "starting_structure": "a calculated one from the Alexandria database"}, "values": {"refractive_index_at_long_wavelengths": 3.24, "electronic_permittivity": 10.5, "refractive_index_at_589_nm": 2.13, "refractive_index_at_589_nm_by_polarisation": {"at 8° from a": 2.31, "along b": 1.91, "nearly perpendicular to the ab plane": 2.33}, "birefringence_at_long_wavelengths": 1.83, "birefringence_at_589_nm": 0.424, "abbe_number": null, "onset_of_direct_absorption_at_1_per_μm_eV": 0.8, "onset_above_band_gap_eV": 0.08, "onset_of_direct_absorption_at_10_per_μm_eV": 0.86, "direct_absorption_at_589_nm_per_μm": 19, "efficiency_of_an_ideal_solar_cell_0.5_μm_thick_by_direct_absorption_percent": 22.1}, "ground_state": {"method": "r²SCAN+rVV10", "program": "dft", "energy_above_hull_meV_per_atom": 115, "magnetic_order": "ferromagnetic", "kind_of_order_is_decided_in_this_method": false}, "notes_on_the_results": {"notes": ["Spin–orbit coupling takes much of r²SCAN+rVV10's gap, so this spectrum, which lacks it, may be far from the real one.", "Every transition is moved up by 0.62 eV, which makes the least direct gap 0.78 eV, as in HSE06. The band gap in HSE06 is 0.72 eV, and without phonons nothing is absorbed between the two.", "The transition across r²SCAN+rVV10's least direct gap, at the zone-boundary point k = (0, 0, 0.5), is forbidden or nearly so: its Kane energy 2|p|²/m is under 0.01 eV. No transition at that point up to 3.0 eV higher has a mean Kane energy of 1 eV. But absorption is strong just above that gap, so the transition across the least direct gap doesn't describe the edge.", "Some polarisation reaches 1 per μm at 0.79 eV, and at 1.49 eV all of them do, a spread of 0.70 eV. The first polarisation lies along b and the last perpendicular to the ab plane, 90° apart.", "Up to 8 eV, the mean ε₂, smoothed by 0.1 eV, has peaks of 16 at 0.9 eV, 5.7 at 1.7 eV and 4.2 at 4.0 eV.", "Light of 589 nm lies above the direct gap, so the index there is the real part of a complex one, which we haven't tested and which can change fast with the wavelength. The mean index doesn't rise from 656 nm to 486, where it is 2.20 and 2.17, so it has no Abbe number.", "Sunlight (AM1.5G) offers 59.8 mA/cm² above the band gap of 0.72 eV, of which a film 500 nm thick on a mirror, with no reflection at its front, absorbs 54.9 by direct transitions. With only the radiative loss of a perfect absorber with that gap, a film's efficiency would be 22.1%. That is as uncertain as the absorption near the edge.", "The shift exceeds the gap that it corrects, so the strength of the absorption near the edge is uncertain. Where that absorption is strong, the index is uncertain too, even at long wavelengths. In a magnet one shift for all transitions is crude, and those within an ion's own shell, which colour many such crystals, are missing. With Pu, spin–orbit coupling could lower the edge by anything from almost nothing to about 1.2 eV, and no value from this spectrum is corrected for that. If p, d or f levels of Pu form a band edge, spin–orbit coupling mixes them, which can brighten a weak or forbidden transition, though not one that parity forbids, and can shrink the spread between polarisations. r²SCAN+rVV10 misplaces the f levels of Pu, so the transitions from or to them are unreliable.", "The remaining notes are on the crystal's structure and ground state.", "The ground state's moments on plutonium are the spins alone, without the orbital moments that spin–orbit coupling brings. The real moments on plutonium, and their order, may be quite different, or they may vanish.", "The magnetic order is undecided, since the lowest states are too close to rank with confidence."]}, "run_times": {"this_property": ["HSE06 single point with band energies, 3 runs (11 atoms, 30 k-points, spin-polarised): from 6.5 min (bands at 5 k-points) to 15 min (bands at 9 k-points) on 16 vCPUs (Intel Xeon), summing to 31 min.", "PBEsol+U single point, 2 runs (11 atoms, 12 k-points, spin-polarised): 20 s to 2.4 min each on 4 vCPUs (Intel Xeon).", "PBEsol+U search for the lowest filling of the orbitals (11 atoms, 12 k-points, spin-polarised, light settings): 3.0 min on 4 vCPUs (Intel Xeon).", "r²SCAN+rVV10 single point with independent-particle optics, 2 runs (11 atoms, 160 k-points, spin-polarised): 6.2 min (1 k-point for the optics, 39 empty bands) and 22 min (78 empty bands, k·p interpolation between the k-points) on 16 vCPUs.", "Together these used 16 vCPU-hours."]}}